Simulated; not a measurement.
{"material": "amorphous Sc₀.₈Nb₀.₂O₁.₂₄N₀.₃₁ on 4H-SiC", "family": "amorphous insulators on GaN and silicon carbide", "design": {"channel": "4H-SiC", "host": "Sc", "guest": "Nb", "share": 0.2, "nitrogen": 0.2}, "what": "one periodic stack of amorphous Sc₀.₈Nb₀.₂O₁.₂₄N₀.₃₁ and 4H-SiC(0001), with two interfaces", "formula": "Nb8Sc32C120H24N14O59Si120", "method": "Quenched from the melt with the learned potential PET-MAD, and partly relaxed in r²SCAN with the channel's inner planes held. The barriers use this stack's line-up, HSE06 edges for the channel, and dielectric-dependent PBE0 edges for the vibrating glass. The channel is two mirrored halves, whose backs are capped with hydrogen and face each other across a gap.", "check_against_measurements": {"summary": "Barriers for holes were compared with 18 photoemission values from three groups, mostly of simple oxides on GaN. A change of insulator within one group's values was 0.63 eV off, against 1.03 eV for predicting no change, but among the metal oxides alone it was hardly better than predicting no change. Barriers for electrons failed the same check (1.6 eV off, no better than no change), and oxynitrides, the interface's own dipole and the other properties are unchecked.", "properties": {"barrier for holes": {"bar": "missed, with an error in a change of 0.63 eV, where 0.5 was allowed and predicting no change gives 1.03", "least_change_taken_as_resolved": "0.65 eV"}}, "failed": {"barrier for electrons": "an error in a change of 1.63 eV, against a bar of 0.50 and 1.60 for predicting no change"}}, "known_limit": "Against 12 measured cases on GaN and SiC, ten of this method's conduction edges were within about 0.8 eV, as often high as low. MgO's was about 3 eV too low, and that of an oxide of Al and Ti 1.5 eV too high. So a change in the barrier for electrons between insulators was no better than predicting none.", "caveats": ["By our own rule, a cell is partly crystallised if its cations' strongest Bragg peak is over half a perfect crystal's. Glassy ones have 0.15 to 0.4 of it, and some lie between.", "The hybrid's gaps of these glasses can miss those of real films by about 2 eV either way. Silica's is 9.9 eV against a measured 8.9 (Afanas'ev and Stesmans, 2000), and MgO's barriers on GaN are 2.3 eV for holes and 0.1 for electrons, against a measured 1.2 and 2.8 (Supardan and colleagues, 2019)."], "quench_ps": 13.8, "partly_crystallised": false, "strongest_bragg_peak_of_the_cations": 0.305, "barriers_ev": {"electrons": -0.091, "holes": 1.487}, "r2scan_gap_at_one_k_point_ev": 1.856, "largest_force_left_ev_angstrom": 0.6, "structure_from_learned_potential": {"lattice_angstrom": [[9.228, 5.328, 0.0], [-9.228, 5.328, 0.0], [0.0, 0.0, 46.236]], "sites_fractional": [["Si", 0.9993, 0.5018, 0.5936], ["Si", 0.169, 0.8362, 0.5916], ["Si", 0.0011, 0.0024, 0.5931], ["Si", 0.1645, 0.3347, 0.5946], ["Si", 0.3297, 0.6695, 0.5928], ["Si", 0.3371, 0.171, 0.5934], ["Si", 0.5024, 0.5043, 0.593], ["Si", 0.6653, 0.837, 0.5919], ["Si", 0.4986, 0.0019, 0.5926], ["Si", 0.6661, 0.3379, 0.5935], ["Si", 0.8327, 0.6695, 0.5905], ["Si", 0.835, 0.1667, 0.5931], ["C", 0.1653, 0.6682, 0.5787], ["C", 0.3343, 0.0034, 0.5789], ["C", 0.1682, 0.1697, 0.5804], ["C", 0.3323, 0.5019, 0.5806], ["C", 0.4973, 0.8349, 0.5788], ["C", 0.5009, 0.3372, 0.579], ["C", 0.6659, 0.6704, 0.5784], ["C", 0.8345, 0.001, 0.5789], ["C", 0.6675, 0.1695, 0.5803], ["C", 0.8328, 0.5012, 0.5792], ["C", 0.0019, 0.8368, 0.5789], ["C", 0.9996, 0.3344, 0.5796], ["Si", 0.1664, 0.6667, 0.5382], ["Si", 0.3337, 0.0007, 0.5382], ["Si", 0.167, 0.1675, 0.5389], ["Si", 0.3328, 0.5, 0.5389], ["Si", 0.4992, 0.8334, 0.5382], ["Si", 0.5001, 0.334, 0.5384], ["Si", 0.6661, 0.6671, 0.5379], ["Si", 0.8338, 0.0002, 0.5382], ["Si", 0.6669, 0.1674, 0.5388], ["Si", 0.833, 0.4995, 0.5383], ["Si", 0.0005, 0.8343, 0.5381], ["Si", 0.9999, 0.3334, 0.5387], ["C", 0.1667, 0.5, 0.5247], ["C", 0.3333, 0.8333, 0.5247], ["C", 0.1667, 1.0, 0.5247], ["C", 0.3333, 0.3333, 0.5247], ["C", 0.5, 0.6667, 0.5247], ["C", 0.5, 0.1667, 0.5247], ["C", 0.6667, 0.5, 0.5247], ["C", 0.8333, 0.8333, 0.5247], ["C", 0.6667, 1.0, 0.5247], ["C", 0.8333, 0.3333, 0.5247], ["C", 0.0, 0.6667, 0.5247], ["C", 0.0, 0.1667, 0.5247], ["Si", 0.1667, 0.5, 0.4838], ["Si", 0.3333, 0.8333, 0.4838], ["Si", 0.1667, 1.0, 0.4838], ["Si", 0.3333, 0.3333, 0.4838], ["Si", 0.5, 0.6667, 0.4838], ["Si", 0.5, 0.1667, 0.4838], ["Si", 0.6667, 0.5, 0.4838], ["Si", 0.8333, 0.8333, 0.4838], ["Si", 0.6667, 1.0, 0.4838], ["Si", 0.8333, 0.3333, 0.4838], ["Si", 0.0, 0.6667, 0.4838], ["Si", 0.0, 0.1667, 0.4838], ["C", 0.1667, 0.6667, 0.4701], ["C", 0.3333, 0.0, 0.4701], ["C", 0.1667, 0.1667, 0.4701], ["C", 0.3333, 0.5, 0.4701], ["C", 0.5, 0.8333, 0.4701], ["C", 0.5, 0.3333, 0.4701], ["C", 0.6667, 0.6667, 0.4701], ["C", 0.8333, 0.0, 0.4701], ["C", 0.6667, 0.1667, 0.4701], ["C", 0.8333, 0.5, 0.4701], ["C", 0.0, 0.8333, 0.4701], ["C", 0.0, 0.3333, 0.4701], ["Si", 0.1667, 0.6667, 0.4293], ["Si", 0.3333, 0.0, 0.4293], ["Si", 0.1667, 0.1667, 0.4293], ["Si", 0.3333, 0.5, 0.4293], ["Si", 0.5, 0.8333, 0.4293], ["Si", 0.5, 0.3333, 0.4293], ["Si", 0.6667, 0.6667, 0.4293], ["Si", 0.8333, 0.0, 0.4293], ["Si", 0.6667, 0.1667, 0.4293], ["Si", 0.8333, 0.5, 0.4293], ["Si", 0.0, 0.8333, 0.4293], ["Si", 0.0, 0.3333, 0.4293], ["C", 1.0, 0.5, 0.4158], ["C", 0.1667, 0.8333, 0.4158], ["C", 0.0, 0.0, 0.4158], ["C", 0.1667, 0.3333, 0.4158], ["C", 0.3333, 0.6667, 0.4158], ["C", 0.3333, 0.1667, 0.4158], ["C", 0.5, 0.5, 0.4158], ["C", 0.6667, 0.8333, 0.4158], ["C", 0.5, 1.0, 0.4158], ["C", 0.6667, 0.3333, 0.4158], ["C", 0.8333, 0.6667, 0.4158], ["C", 0.8333, 0.1667, 0.4158], ["Si", 1.0, 0.5, 0.3749], ["Si", 0.1667, 0.8333, 0.3749], ["Si", 0.0, 0.0, 0.3749], ["Si", 0.1667, 0.3333, 0.3749], ["Si", 0.3333, 0.6667, 0.3749], ["Si", 0.3333, 0.1667, 0.3749], ["Si", 0.5, 0.5, 0.3749], ["Si", 0.6667, 0.8333, 0.3749], ["Si", 0.5, 1.0, 0.3749], ["Si", 0.6667, 0.3333, 0.3749], ["Si", 0.8333, 0.6667, 0.3749], ["Si", 0.8333, 0.1667, 0.3749], ["C", 0.1667, 0.6667, 0.3612], ["C", 0.3333, 0.0, 0.3612], ["C", 0.1667, 0.1667, 0.3612], ["C", 0.3333, 0.5, 0.3612], ["C", 0.5, 0.8333, 0.3612], ["C", 0.5, 0.3333, 0.3612], ["C", 0.6667, 0.6667, 0.3612], ["C", 0.8333, 0.0, 0.3612], ["C", 0.6667, 0.1667, 0.3612], ["C", 0.8333, 0.5, 0.3612], ["C", 0.0, 0.8333, 0.3612], ["C", 0.0, 0.3333, 0.3612], ["H", 0.1667, 0.6667, 0.3381], ["H", 0.3333, 0.0, 0.3381], ["H", 0.1667, 0.1667, 0.3381], ["H", 0.3333, 0.5, 0.3381], ["H", 0.5, 0.8333, 0.3381], ["H", 0.5, 0.3333, 0.3381], ["H", 0.6667, 0.6667, 0.3381], ["H", 0.8333, 0.0, 0.3381], ["H", 0.6667, 0.1667, 0.3381], ["H", 0.8333, 0.5, 0.3381], ["H", 0.0, 0.8333, 0.3381], ["H", 0.0, 0.3333, 0.3381], ["Si", 0.9995, 0.4993, 0.9994], ["Si", 0.1658, 0.8335, 0.0008], ["Si", 0.998, 0.9992, 0.9991], ["Si", 0.1657, 0.3351, 0.0009], ["Si", 0.3342, 0.6685, 0.9995], ["Si", 0.3339, 0.1698, 0.0007], ["Si", 0.4961, 0.5024, 0.9977], ["Si", 0.6652, 0.835, 0.9999], ["Si", 0.5, 0.9998, 0.998], ["Si", 0.669, 0.3317, 0.9996], ["Si", 0.8321, 0.6664, 0.0012], ["Si", 0.8327, 0.1646, 0.001], ["C", 0.1663, 0.6666, 0.0131], ["C", 0.3334, 0.0008, 0.0129], ["C", 0.1659, 0.1674, 0.0133], ["C", 0.3322, 0.5014, 0.0136], ["C", 0.4992, 0.8347, 0.0132], ["C", 0.5028, 0.3367, 0.0125], ["C", 0.6646, 0.6669, 0.0128], ["C", 0.8322, 0.999, 0.014], ["C", 0.6656, 0.1652, 0.0132], ["C", 0.833, 0.499, 0.0133], ["C", 0.9997, 0.8335, 0.0138], ["C", 0.9984, 0.3335, 0.0137], ["Si", 0.1666, 0.6665, 0.0543], ["Si", 0.3336, 0.0001, 0.0542], ["Si", 0.1665, 0.1667, 0.0544], ["Si", 0.3335, 0.5005, 0.0543], ["Si", 0.4999, 0.8338, 0.0542], ["Si", 0.5008, 0.3345, 0.054], ["Si", 0.6659, 0.6666, 0.0541], ["Si", 0.833, 0.9996, 0.0546], ["Si", 0.666, 0.1661, 0.0543], ["Si", 0.8331, 0.4995, 0.0544], ["Si", 0.0, 0.8336, 0.0546], ["Si", 0.9998, 0.3336, 0.0546], ["C", 0.1667, 0.5, 0.068], ["C", 0.3333, 0.8333, 0.068], ["C", 0.1667, 1.0, 0.068], ["C", 0.3333, 0.3333, 0.068], ["C", 0.5, 0.6667, 0.068], ["C", 0.5, 0.1667, 0.068], ["C", 0.6667, 0.5, 0.068], ["C", 0.8333, 0.8333, 0.068], ["C", 0.6667, 1.0, 0.068], ["C", 0.8333, 0.3333, 0.068], ["C", 0.0, 0.6667, 0.068], ["C", 0.0, 0.1667, 0.068], ["Si", 0.1667, 0.5, 0.1089], ["Si", 0.3333, 0.8333, 0.1089], ["Si", 0.1667, 1.0, 0.1089], ["Si", 0.3333, 0.3333, 0.1089], ["Si", 0.5, 0.6667, 0.1089], ["Si", 0.5, 0.1667, 0.1089], ["Si", 0.6667, 0.5, 0.1089], ["Si", 0.8333, 0.8333, 0.1089], ["Si", 0.6667, 1.0, 0.1089], ["Si", 0.8333, 0.3333, 0.1089], ["Si", 0.0, 0.6667, 0.1089], ["Si", 0.0, 0.1667, 0.1089], ["C", 0.1667, 0.6667, 0.1226], ["C", 0.3333, 0.0, 0.1226], ["C", 0.1667, 0.1667, 0.1226], ["C", 0.3333, 0.5, 0.1226], ["C", 0.5, 0.8333, 0.1226], ["C", 0.5, 0.3333, 0.1226], ["C", 0.6667, 0.6667, 0.1226], ["C", 0.8333, 0.0, 0.1226], ["C", 0.6667, 0.1667, 0.1226], ["C", 0.8333, 0.5, 0.1226], ["C", 0.0, 0.8333, 0.1226], ["C", 0.0, 0.3333, 0.1226], ["Si", 0.1667, 0.6667, 0.1634], ["Si", 0.3333, 0.0, 0.1634], ["Si", 0.1667, 0.1667, 0.1634], ["Si", 0.3333, 0.5, 0.1634], ["Si", 0.5, 0.8333, 0.1634], ["Si", 0.5, 0.3333, 0.1634], ["Si", 0.6667, 0.6667, 0.1634], ["Si", 0.8333, 0.0, 0.1634], ["Si", 0.6667, 0.1667, 0.1634], ["Si", 0.8333, 0.5, 0.1634], ["Si", 0.0, 0.8333, 0.1634], ["Si", 0.0, 0.3333, 0.1634], ["C", 1.0, 0.5, 0.1769], ["C", 0.1667, 0.8333, 0.1769], ["C", 0.0, 0.0, 0.1769], ["C", 0.1667, 0.3333, 0.1769], ["C", 0.3333, 0.6667, 0.1769], ["C", 0.3333, 0.1667, 0.1769], ["C", 0.5, 0.5, 0.1769], ["C", 0.6667, 0.8333, 0.1769], ["C", 0.5, 1.0, 0.1769], ["C", 0.6667, 0.3333, 0.1769], ["C", 0.8333, 0.6667, 0.1769], ["C", 0.8333, 0.1667, 0.1769], ["Si", 1.0, 0.5, 0.2178], ["Si", 0.1667, 0.8333, 0.2178], ["Si", 0.0, 0.0, 0.2178], ["Si", 0.1667, 0.3333, 0.2178], ["Si", 0.3333, 0.6667, 0.2178], ["Si", 0.3333, 0.1667, 0.2178], ["Si", 0.5, 0.5, 0.2178], ["Si", 0.6667, 0.8333, 0.2178], ["Si", 0.5, 1.0, 0.2178], ["Si", 0.6667, 0.3333, 0.2178], ["Si", 0.8333, 0.6667, 0.2178], ["Si", 0.8333, 0.1667, 0.2178], ["C", 0.1667, 0.6667, 0.2315], ["C", 0.3333, 0.0, 0.2315], ["C", 0.1667, 0.1667, 0.2315], ["C", 0.3333, 0.5, 0.2315], ["C", 0.5, 0.8333, 0.2315], ["C", 0.5, 0.3333, 0.2315], ["C", 0.6667, 0.6667, 0.2315], ["C", 0.8333, 0.0, 0.2315], ["C", 0.6667, 0.1667, 0.2315], ["C", 0.8333, 0.5, 0.2315], ["C", 0.0, 0.8333, 0.2315], ["C", 0.0, 0.3333, 0.2315], ["H", 0.1667, 0.6667, 0.2546], ["H", 0.3333, 0.0, 0.2546], ["H", 0.1667, 0.1667, 0.2546], ["H", 0.3333, 0.5, 0.2546], ["H", 0.5, 0.8333, 0.2546], ["H", 0.5, 0.3333, 0.2546], ["H", 0.6667, 0.6667, 0.2546], ["H", 0.8333, 0.0, 0.2546], ["H", 0.6667, 0.1667, 0.2546], ["H", 0.8333, 0.5, 0.2546], ["H", 0.0, 0.8333, 0.2546], ["H", 0.0, 0.3333, 0.2546], ["Sc", 0.6949, 0.1638, 0.9361], ["Sc", 0.7282, 0.6346, 0.7656], ["O", 0.6559, 0.3475, 0.629], ["O", 0.0047, 0.9997, 0.629], ["Sc", 0.5247, 0.8024, 0.8054], ["O", 0.5199, 0.5216, 0.6283], ["O", 0.5024, 0.8503, 0.6736], ["O", 0.1936, 0.2198, 0.6919], ["Sc", 0.523, 0.354, 0.9432], ["Sc", 0.0024, 0.823, 0.6494], ["Sc", 0.424, 0.0437, 0.8812], ["O", 0.8802, 0.663, 0.6791], ["Sc", 0.3965, 0.0047, 0.7548], ["Nb", 0.6879, 0.6462, 0.8834], ["Sc", 0.4759, 0.666, 0.743], ["N", 0.9858, 0.9956, 0.9626], ["N", 0.5995, 0.1478, 0.7372], ["O", 0.1567, 0.3389, 0.9651], ["Sc", 0.4909, 0.6673, 0.6536], ["O", 0.3567, 0.6527, 0.9073], ["O", 0.6539, 0.6836, 0.6761], ["O", 0.6623, 0.8349, 0.9639], ["O", 0.5524, 0.8533, 0.8498], ["O", 0.8713, 0.7837, 0.8596], ["Sc", 0.8017, 0.8173, 0.7036], ["O", 0.9676, 0.009, 0.9056], ["O", 0.211, 0.913, 0.8972], ["O", 0.0428, 0.0298, 0.8017], ["O", 0.8402, 0.6704, 0.9652], ["N", 0.5003, 0.9998, 0.9602], ["O", 0.6732, 0.3229, 0.963], ["O", 0.4661, 0.8643, 0.7662], ["Sc", 0.2179, 0.4376, 0.8122], ["O", 0.0073, 0.5061, 0.6282], ["O", 0.3783, 0.2161, 0.7357], ["O", 0.5521, 0.6501, 0.7832], ["O", 0.8349, 0.1454, 0.6284], ["N", 0.4799, 0.4978, 0.9606], ["O", 0.1755, 0.4021, 0.8535], ["Sc", 0.3838, 0.4124, 0.7042], ["O", 0.1904, 0.893, 0.7356], ["Sc", 0.6914, 0.0196, 0.7515], ["Nb", 0.2131, 0.0608, 0.7063], ["Sc", 0.0002, 0.6656, 0.9432], ["N", 0.3307, 0.0293, 0.6807], ["N", 0.656, 0.161, 0.673], ["O", 0.437, 0.1826, 0.9115], ["Sc", 0.69, 0.5345, 0.6566], ["O", 0.4944, 0.0014, 0.6284], ["O", 0.3218, 0.6733, 0.629], ["Sc", 0.3111, 0.4929, 0.9384], ["Sc", 0.006, 0.17, 0.9417], ["O", 0.3307, 0.6459, 0.821], ["N", 0.2823, 0.4429, 0.7474], ["Sc", 0.0843, 0.2588, 0.7488], ["O", 0.8782, 0.1101, 0.8511], ["O", 0.8909, 0.2009, 0.9082], ["O", 0.0252, 0.2831, 0.7919], ["Sc", 0.8271, 0.2615, 0.7031], ["Sc", 0.9932, 0.6559, 0.7101], ["Nb", 0.6747, 0.01, 0.6567], ["Sc", 0.3267, 0.0097, 0.9422], ["O", 0.1293, 0.0784, 0.8592], ["O", 0.6116, 0.4628, 0.9046], ["N", 0.5699, 0.0081, 0.9037], ["O", 0.2575, 0.9943, 0.7882], ["N", 0.6387, 0.4103, 0.7701], ["O", 0.8338, 0.6762, 0.6257], ["Sc", 0.825, 0.829, 0.9407], ["O", 0.8242, 0.0162, 0.68], ["O", 0.4155, 0.1808, 0.8522], ["O", 0.1638, 0.8326, 0.9641], ["O", 0.3433, 0.1744, 0.9648], ["N", 0.7401, 0.991, 0.7942], ["O", 0.1519, 0.3315, 0.6302], ["Sc", 0.708, 0.9736, 0.8796], ["O", 0.836, 0.1636, 0.9652], ["O", 0.9056, 0.7578, 0.7362], ["O", 0.0032, 0.3256, 0.6798], ["O", 0.029, 0.9374, 0.6874], ["Nb", 0.5014, 0.2004, 0.6589], ["N", 0.6672, 0.7857, 0.9043], ["Sc", 0.0593, 0.2337, 0.8788], ["O", 0.3128, 0.3155, 0.8061], ["Nb", 0.619, 0.3401, 0.7326], ["O", 0.1535, 0.6827, 0.6814], ["N", 0.5654, 0.5375, 0.7315], ["O", 0.3399, 0.6702, 0.9638], ["Nb", 0.0606, 0.9051, 0.7684], ["O", 0.8829, 0.1847, 0.7362], ["Sc", 0.4262, 0.3941, 0.7684], ["Sc", 0.3913, 0.6436, 0.8641], ["O", 0.2406, 0.3175, 0.9067], ["O", 0.9966, 0.5061, 0.9638], ["Sc", 0.319, 0.8429, 0.6587], ["O", 0.0719, 0.0602, 0.7445], ["N", 0.5184, 0.5484, 0.8612], ["O", 0.6768, 0.8461, 0.7321], ["O", 0.3324, 0.5328, 0.6799], ["Nb", 0.914, 0.0997, 0.8113], ["Sc", 0.142, 0.5019, 0.658], ["Sc", 0.2548, 0.1238, 0.8214], ["O", 0.3573, 0.1777, 0.6284], ["Nb", 0.0315, 0.9083, 0.8835], ["O", 0.9149, 0.7312, 0.9111], ["Sc", 0.5032, 0.8205, 0.9344], ["Sc", 0.4176, 0.3358, 0.8806], ["N", 0.5366, 0.3511, 0.6836], ["Sc", 0.0271, 0.1661, 0.6596], ["O", 0.8277, 0.4427, 0.718], ["O", 0.6516, 0.8444, 0.6271], ["O", 0.9239, 0.7534, 0.7894], ["O", 0.1731, 0.8403, 0.6274]]}, "structure_after_r2scan": {"lattice_angstrom": [[9.228, 5.328, 0.0], [-9.228, 5.328, 0.0], [0.0, 0.0, 46.236]], "sites_fractional": [["Si", 0.9995, 0.4993, 0.5938], ["Si", 0.1684, 0.8338, 0.5918], ["Si", 0.001, 0.9991, 0.5923], ["Si", 0.1652, 0.3327, 0.5936], ["Si", 0.3299, 0.667, 0.5926], ["Si", 0.3378, 0.1689, 0.5936], ["Si", 0.5033, 0.5016, 0.5926], ["Si", 0.6656, 0.8339, 0.592], ["Si", 0.4984, 0.9995, 0.5924], ["Si", 0.6663, 0.3355, 0.5931], ["Si", 0.834, 0.6686, 0.5907], ["Si", 0.8352, 0.1648, 0.5926], ["C", 0.1654, 0.6663, 0.5789], ["C", 0.334, 0.0012, 0.5791], ["C", 0.1687, 0.1674, 0.5803], ["C", 0.3334, 0.5003, 0.5804], ["C", 0.498, 0.833, 0.579], ["C", 0.5009, 0.3347, 0.5789], ["C", 0.6671, 0.6686, 0.5784], ["C", 0.8342, 0.9988, 0.5788], ["C", 0.6676, 0.1673, 0.5803], ["C", 0.8333, 0.5, 0.5794], ["C", 0.0023, 0.8346, 0.5786], ["C", 0.9995, 0.3327, 0.5794], ["Si", 0.1663, 0.6664, 0.5383], ["Si", 0.3335, 0.0002, 0.5383], ["Si", 0.1672, 0.1669, 0.5388], ["Si", 0.3331, 0.4998, 0.5387], ["Si", 0.4992, 0.8331, 0.5382], ["Si", 0.5, 0.3335, 0.5383], ["Si", 0.6665, 0.667, 0.5379], ["Si", 0.8336, 0.9996, 0.5381], ["Si", 0.6669, 0.167, 0.5387], ["Si", 0.8332, 0.4995, 0.5384], ["Si", 0.0006, 0.8337, 0.5379], ["Si", 0.9998, 0.3331, 0.5385], ["C", 0.1667, 0.5, 0.5247], ["C", 0.3333, 0.8333, 0.5247], ["C", 0.1667, 1.0, 0.5247], ["C", 0.3333, 0.3333, 0.5247], ["C", 0.5, 0.6667, 0.5247], ["C", 0.5, 0.1667, 0.5247], ["C", 0.6667, 0.5, 0.5247], ["C", 0.8333, 0.8333, 0.5247], ["C", 0.6667, 1.0, 0.5247], ["C", 0.8333, 0.3333, 0.5247], ["C", 0.0, 0.6667, 0.5247], ["C", 0.0, 0.1667, 0.5247], ["Si", 0.1667, 0.5, 0.4838], ["Si", 0.3333, 0.8333, 0.4838], ["Si", 0.1667, 1.0, 0.4838], ["Si", 0.3333, 0.3333, 0.4838], ["Si", 0.5, 0.6667, 0.4838], ["Si", 0.5, 0.1667, 0.4838], ["Si", 0.6667, 0.5, 0.4838], ["Si", 0.8333, 0.8333, 0.4838], ["Si", 0.6667, 1.0, 0.4838], ["Si", 0.8333, 0.3333, 0.4838], ["Si", 0.0, 0.6667, 0.4838], ["Si", 0.0, 0.1667, 0.4838], ["C", 0.1667, 0.6667, 0.4701], ["C", 0.3333, 0.0, 0.4701], ["C", 0.1667, 0.1667, 0.4701], ["C", 0.3333, 0.5, 0.4701], ["C", 0.5, 0.8333, 0.4701], ["C", 0.5, 0.3333, 0.4701], ["C", 0.6667, 0.6667, 0.4701], ["C", 0.8333, 0.0, 0.4701], ["C", 0.6667, 0.1667, 0.4701], ["C", 0.8333, 0.5, 0.4701], ["C", 0.0, 0.8333, 0.4701], ["C", 0.0, 0.3333, 0.4701], ["Si", 0.1667, 0.6667, 0.4293], ["Si", 0.3333, 0.0, 0.4293], ["Si", 0.1667, 0.1667, 0.4293], ["Si", 0.3333, 0.5, 0.4293], ["Si", 0.5, 0.8333, 0.4293], ["Si", 0.5, 0.3333, 0.4293], ["Si", 0.6667, 0.6667, 0.4293], ["Si", 0.8333, 0.0, 0.4293], ["Si", 0.6667, 0.1667, 0.4293], ["Si", 0.8333, 0.5, 0.4293], ["Si", 0.0, 0.8333, 0.4293], ["Si", 0.0, 0.3333, 0.4293], ["C", 1.0, 0.5, 0.4158], ["C", 0.1667, 0.8333, 0.4158], ["C", 0.0, 0.0, 0.4158], ["C", 0.1667, 0.3333, 0.4158], ["C", 0.3333, 0.6667, 0.4158], ["C", 0.3333, 0.1667, 0.4158], ["C", 0.5, 0.5, 0.4158], ["C", 0.6667, 0.8333, 0.4158], ["C", 0.5, 1.0, 0.4158], ["C", 0.6667, 0.3333, 0.4158], ["C", 0.8333, 0.6667, 0.4158], ["C", 0.8333, 0.1667, 0.4158], ["Si", 1.0, 0.5, 0.3749], ["Si", 0.1667, 0.8333, 0.3749], ["Si", 0.0, 0.0, 0.3749], ["Si", 0.1667, 0.3333, 0.3749], ["Si", 0.3333, 0.6667, 0.3749], ["Si", 0.3333, 0.1667, 0.3749], ["Si", 0.5, 0.5, 0.3749], ["Si", 0.6667, 0.8333, 0.3749], ["Si", 0.5, 1.0, 0.3749], ["Si", 0.6667, 0.3333, 0.3749], ["Si", 0.8333, 0.6667, 0.3749], ["Si", 0.8333, 0.1667, 0.3749], ["C", 0.1667, 0.6667, 0.3612], ["C", 0.3333, 0.0, 0.3612], ["C", 0.1667, 0.1667, 0.3612], ["C", 0.3333, 0.5, 0.3612], ["C", 0.5, 0.8333, 0.3612], ["C", 0.5, 0.3333, 0.3612], ["C", 0.6667, 0.6667, 0.3612], ["C", 0.8333, 0.0, 0.3612], ["C", 0.6667, 0.1667, 0.3612], ["C", 0.8333, 0.5, 0.3612], ["C", 0.0, 0.8333, 0.3612], ["C", 0.0, 0.3333, 0.3612], ["H", 0.1667, 0.6667, 0.3381], ["H", 0.3333, 0.0, 0.3381], ["H", 0.1667, 0.1667, 0.3381], ["H", 0.3333, 0.5, 0.3381], ["H", 0.5, 0.8333, 0.3381], ["H", 0.5, 0.3333, 0.3381], ["H", 0.6667, 0.6667, 0.3381], ["H", 0.8333, 0.0, 0.3381], ["H", 0.6667, 0.1667, 0.3381], ["H", 0.8333, 0.5, 0.3381], ["H", 0.0, 0.8333, 0.3381], ["H", 0.0, 0.3333, 0.3381], ["Si", 0.9975, 0.4953, 0.0002], ["Si", 0.1627, 0.8294, 0.0013], ["Si", 0.9973, 0.9977, 0.9993], ["Si", 0.1653, 0.3325, 0.0012], ["Si", 0.3327, 0.6648, 0.9991], ["Si", 0.3321, 0.169, 0.0005], ["Si", 0.4955, 0.5002, 0.9975], ["Si", 0.6656, 0.8326, 0.0002], ["Si", 0.4958, 0.9938, 0.9987], ["Si", 0.6635, 0.3322, 0.9994], ["Si", 0.832, 0.6639, 0.0015], ["Si", 0.8295, 0.1638, 0.0007], ["C", 0.1655, 0.6639, 0.0133], ["C", 0.3309, 0.9987, 0.0129], ["C", 0.165, 0.1654, 0.0136], ["C", 0.3313, 0.4994, 0.0135], ["C", 0.4983, 0.8308, 0.0133], ["C", 0.4991, 0.3348, 0.0131], ["C", 0.6647, 0.665, 0.0129], ["C", 0.831, 0.9988, 0.0139], ["C", 0.6625, 0.1642, 0.0128], ["C", 0.831, 0.4965, 0.0136], ["C", 0.9982, 0.8315, 0.0142], ["C", 0.9971, 0.3302, 0.0138], ["Si", 0.1667, 0.6659, 0.0543], ["Si", 0.3331, 0.9998, 0.0542], ["Si", 0.1663, 0.1663, 0.0544], ["Si", 0.3334, 0.5001, 0.0542], ["Si", 0.4998, 0.8329, 0.0542], ["Si", 0.4999, 0.3341, 0.054], ["Si", 0.6658, 0.6659, 0.0541], ["Si", 0.8328, 0.9997, 0.0544], ["Si", 0.6655, 0.1659, 0.0541], ["Si", 0.8327, 0.499, 0.0544], ["Si", 0.9997, 0.8333, 0.0547], ["Si", 0.9994, 0.3328, 0.0546], ["C", 0.1667, 0.5, 0.068], ["C", 0.3333, 0.8333, 0.068], ["C", 0.1667, 1.0, 0.068], ["C", 0.3333, 0.3333, 0.068], ["C", 0.5, 0.6667, 0.068], ["C", 0.5, 0.1667, 0.068], ["C", 0.6667, 0.5, 0.068], ["C", 0.8333, 0.8333, 0.068], ["C", 0.6667, 1.0, 0.068], ["C", 0.8333, 0.3333, 0.068], ["C", 0.0, 0.6667, 0.068], ["C", 0.0, 0.1667, 0.068], ["Si", 0.1667, 0.5, 0.1089], ["Si", 0.3333, 0.8333, 0.1089], ["Si", 0.1667, 1.0, 0.1089], ["Si", 0.3333, 0.3333, 0.1089], ["Si", 0.5, 0.6667, 0.1089], ["Si", 0.5, 0.1667, 0.1089], ["Si", 0.6667, 0.5, 0.1089], ["Si", 0.8333, 0.8333, 0.1089], ["Si", 0.6667, 1.0, 0.1089], ["Si", 0.8333, 0.3333, 0.1089], ["Si", 0.0, 0.6667, 0.1089], ["Si", 0.0, 0.1667, 0.1089], ["C", 0.1667, 0.6667, 0.1226], ["C", 0.3333, 0.0, 0.1226], ["C", 0.1667, 0.1667, 0.1226], ["C", 0.3333, 0.5, 0.1226], ["C", 0.5, 0.8333, 0.1226], ["C", 0.5, 0.3333, 0.1226], ["C", 0.6667, 0.6667, 0.1226], ["C", 0.8333, 0.0, 0.1226], ["C", 0.6667, 0.1667, 0.1226], ["C", 0.8333, 0.5, 0.1226], ["C", 0.0, 0.8333, 0.1226], ["C", 0.0, 0.3333, 0.1226], ["Si", 0.1667, 0.6667, 0.1634], ["Si", 0.3333, 0.0, 0.1634], ["Si", 0.1667, 0.1667, 0.1634], ["Si", 0.3333, 0.5, 0.1634], ["Si", 0.5, 0.8333, 0.1634], ["Si", 0.5, 0.3333, 0.1634], ["Si", 0.6667, 0.6667, 0.1634], ["Si", 0.8333, 0.0, 0.1634], ["Si", 0.6667, 0.1667, 0.1634], ["Si", 0.8333, 0.5, 0.1634], ["Si", 0.0, 0.8333, 0.1634], ["Si", 0.0, 0.3333, 0.1634], ["C", 1.0, 0.5, 0.1769], ["C", 0.1667, 0.8333, 0.1769], ["C", 0.0, 0.0, 0.1769], ["C", 0.1667, 0.3333, 0.1769], ["C", 0.3333, 0.6667, 0.1769], ["C", 0.3333, 0.1667, 0.1769], ["C", 0.5, 0.5, 0.1769], ["C", 0.6667, 0.8333, 0.1769], ["C", 0.5, 1.0, 0.1769], ["C", 0.6667, 0.3333, 0.1769], ["C", 0.8333, 0.6667, 0.1769], ["C", 0.8333, 0.1667, 0.1769], ["Si", 1.0, 0.5, 0.2178], ["Si", 0.1667, 0.8333, 0.2178], ["Si", 0.0, 0.0, 0.2178], ["Si", 0.1667, 0.3333, 0.2178], ["Si", 0.3333, 0.6667, 0.2178], ["Si", 0.3333, 0.1667, 0.2178], ["Si", 0.5, 0.5, 0.2178], ["Si", 0.6667, 0.8333, 0.2178], ["Si", 0.5, 1.0, 0.2178], ["Si", 0.6667, 0.3333, 0.2178], ["Si", 0.8333, 0.6667, 0.2178], ["Si", 0.8333, 0.1667, 0.2178], ["C", 0.1667, 0.6667, 0.2315], ["C", 0.3333, 0.0, 0.2315], ["C", 0.1667, 0.1667, 0.2315], ["C", 0.3333, 0.5, 0.2315], ["C", 0.5, 0.8333, 0.2315], ["C", 0.5, 0.3333, 0.2315], ["C", 0.6667, 0.6667, 0.2315], ["C", 0.8333, 0.0, 0.2315], ["C", 0.6667, 0.1667, 0.2315], ["C", 0.8333, 0.5, 0.2315], ["C", 0.0, 0.8333, 0.2315], ["C", 0.0, 0.3333, 0.2315], ["H", 0.1667, 0.6667, 0.2546], ["H", 0.3333, 0.0, 0.2546], ["H", 0.1667, 0.1667, 0.2546], ["H", 0.3333, 0.5, 0.2546], ["H", 0.5, 0.8333, 0.2546], ["H", 0.5, 0.3333, 0.2546], ["H", 0.6667, 0.6667, 0.2546], ["H", 0.8333, 0.0, 0.2546], ["H", 0.6667, 0.1667, 0.2546], ["H", 0.8333, 0.5, 0.2546], ["H", 0.0, 0.8333, 0.2546], ["H", 0.0, 0.3333, 0.2546], ["Sc", 0.6557, 0.1539, 0.9404], ["Sc", 0.7643, 0.6216, 0.7687], ["O", 0.6575, 0.3418, 0.6288], ["O", 0.0027, 0.9937, 0.6285], ["Sc", 0.5668, 0.8061, 0.8099], ["O", 0.5222, 0.5162, 0.6278], ["O", 0.4996, 0.8409, 0.6737], ["O", 0.2348, 0.2361, 0.7084], ["Sc", 0.5073, 0.3531, 0.9377], ["Sc", 0.006, 0.8267, 0.6507], ["Sc", 0.459, 0.0381, 0.8845], ["O", 0.8773, 0.6598, 0.6793], ["Sc", 0.4323, 0.0001, 0.7553], ["Nb", 0.7268, 0.6534, 0.8821], ["Sc", 0.5045, 0.6607, 0.7522], ["N", 0.9888, 0.994, 0.9628], ["N", 0.6405, 0.1354, 0.7376], ["O", 0.1598, 0.3328, 0.9654], ["Sc", 0.4884, 0.6587, 0.653], ["O", 0.3751, 0.6516, 0.9065], ["O", 0.6255, 0.6393, 0.6791], ["O", 0.6681, 0.8319, 0.9642], ["O", 0.5661, 0.8617, 0.852], ["O", 0.912, 0.8, 0.8596], ["Sc", 0.7845, 0.7652, 0.7076], ["O", 0.992, 0.0213, 0.9057], ["O", 0.2379, 0.9181, 0.9001], ["O", 0.0846, 0.0072, 0.8068], ["O", 0.8443, 0.6666, 0.9655], ["N", 0.4879, 0.9828, 0.9612], ["O", 0.6573, 0.3278, 0.9635], ["O", 0.5079, 0.8664, 0.7707], ["Sc", 0.2739, 0.434, 0.8086], ["O", 0.0063, 0.4995, 0.6285], ["O", 0.4203, 0.1954, 0.7422], ["O", 0.6123, 0.6632, 0.7876], ["O", 0.8369, 0.1436, 0.6282], ["N", 0.4816, 0.4975, 0.9606], ["O", 0.2714, 0.4033, 0.8548], ["Sc", 0.4359, 0.4405, 0.702], ["O", 0.2218, 0.8945, 0.7374], ["Sc", 0.7334, 0.0141, 0.7556], ["Nb", 0.218, 0.0495, 0.7095], ["Sc", 0.0014, 0.6537, 0.9439], ["N", 0.3342, 0.0257, 0.6815], ["N", 0.6575, 0.1557, 0.6731], ["O", 0.4829, 0.1617, 0.9176], ["Sc", 0.694, 0.5243, 0.6545], ["O", 0.4943, 0.9968, 0.6284], ["O", 0.3221, 0.6682, 0.6288], ["Sc", 0.3113, 0.4871, 0.9376], ["Sc", 0.9973, 0.173, 0.9433], ["O", 0.3667, 0.6403, 0.8205], ["N", 0.3169, 0.4447, 0.7608], ["Sc", 0.1257, 0.2525, 0.748], ["O", 0.9255, 0.1187, 0.8542], ["O", 0.0178, 0.2858, 0.9081], ["O", 0.0701, 0.2662, 0.7952], ["Sc", 0.8392, 0.2251, 0.7036], ["Sc", 0.99, 0.6295, 0.7087], ["Nb", 0.6673, 0.0018, 0.6565], ["Sc", 0.3178, 0.003, 0.9438], ["O", 0.1734, 0.0817, 0.8611], ["O", 0.636, 0.462, 0.9003], ["N", 0.6181, 0.0118, 0.906], ["O", 0.3, 0.9788, 0.7911], ["N", 0.679, 0.3981, 0.7691], ["O", 0.8385, 0.6789, 0.6261], ["Sc", 0.8333, 0.8247, 0.9418], ["O", 0.8219, 0.0236, 0.68], ["O", 0.4588, 0.1751, 0.8548], ["O", 0.1577, 0.8225, 0.9649], ["O", 0.3385, 0.1729, 0.9646], ["N", 0.7869, 0.9852, 0.7982], ["O", 0.1522, 0.3275, 0.6292], ["Sc", 0.7343, 0.9664, 0.8789], ["O", 0.8268, 0.1648, 0.9646], ["O", 0.9168, 0.733, 0.7358], ["O", 0.0178, 0.3157, 0.6799], ["O", 0.0391, 0.9454, 0.689], ["Nb", 0.5015, 0.1919, 0.6591], ["N", 0.6914, 0.7814, 0.9036], ["Sc", 0.1241, 0.244, 0.8808], ["O", 0.3693, 0.3037, 0.8093], ["Nb", 0.6452, 0.3171, 0.7326], ["O", 0.1543, 0.6745, 0.6808], ["N", 0.5933, 0.541, 0.7348], ["O", 0.3404, 0.6647, 0.9634], ["Nb", 0.1065, 0.8991, 0.7733], ["O", 0.9212, 0.1794, 0.7382], ["Sc", 0.4606, 0.3685, 0.7697], ["Sc", 0.4195, 0.6368, 0.8641], ["O", 0.3315, 0.3358, 0.9075], ["O", 0.9944, 0.4959, 0.9648], ["Sc", 0.3169, 0.837, 0.6584], ["O", 0.096, 0.0447, 0.7501], ["N", 0.5751, 0.5773, 0.8555], ["O", 0.692, 0.8408, 0.7331], ["O", 0.3314, 0.52, 0.6789], ["Nb", 0.9613, 0.0897, 0.8155], ["Sc", 0.1452, 0.494, 0.6574], ["Sc", 0.301, 0.1105, 0.8247], ["O", 0.3585, 0.1745, 0.6287], ["Nb", 0.0592, 0.9162, 0.8858], ["O", 0.937, 0.7379, 0.9116], ["Sc", 0.5156, 0.8147, 0.9346], ["Sc", 0.4559, 0.3634, 0.8711], ["N", 0.5501, 0.3446, 0.6844], ["Sc", 0.008, 0.1583, 0.6545], ["O", 0.8451, 0.4185, 0.7143], ["O", 0.6534, 0.8374, 0.6274], ["O", 0.9717, 0.7307, 0.7894], ["O", 0.1701, 0.8365, 0.6278]]}, "definitions": "The barrier for holes is the channel's valence edge less the insulator's, and that for electrons is the insulator's conduction edge less the channel's. By our own rule, the glass's valence edge passes over one filled level for every 20 anions, which in oxides usually puts it 0.2 to 0.7 eV under the highest, and with nitrogen can put it further. Its conduction edge passes over up to as many empty levels that are spread over fewer than ten atoms.", "run_times": ["r²SCAN and HSE06 on the channel's crystal (8 atoms): 8 s on 16 vCPUs (Intel Xeon).", "melt, quench and vibrations of the glass with PET-MAD, 6 runs (102 atoms): 1,617 to 5,100 s each on 4 vCPUs (AMD EPYC).", "r²SCAN relaxation of the glass in the DFT code, 6 runs (102 atoms): 180 to 276 s each on 16 vCPUs (AMD EPYC, Intel Xeon).", "levels of the glass in the DFT code, once with HSE06 and twice with dielectric-dependent PBE0, 6 runs (102 atoms): 249 to 385 s each on 16 vCPUs (AMD EPYC, Intel Xeon).", "melt and quench of the insulator on the channel with PET-MAD, 10 runs (281 atoms): 1,028 to 2,969 s each on 16 vCPUs (AMD EPYC).", "r²SCAN relaxation of the stack in the DFT code, 10 runs (377 atoms): 143 to 460 s each on 16 vCPUs (AMD EPYC, Intel Xeon)."]}